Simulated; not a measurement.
{"formula": "NiAl", "space_group": "C2/m", "property": "Bader charges", "method": {"name": "r²SCAN, with Bader's analysis of the density", "program": "our DFT code", "known_error": "In our tests on over 100 crystals, our DFT code's and VASP's mean charges of an element differed by 0.01 e in the median, and by about 0.3 e at most, in perchlorates, where our DFT code's match a calculation with all the electrons."}, "notes": ["A Bader charge is not an oxidation state: in a salt it's usually smaller, and in an alloy it also counts how the atoms share the space.", "Our own script averages the atoms' charges, and gives any maximum of the density on a bond between two like atoms of a non-metal or metalloid to those atoms.", "Electrons between the atoms, as in an electride, count as an atom's unless the density has a maximum there."], "structure": {"cell": {"a": 8.707, "b": 2.832, "c": 4.058, "beta": 107.32}, "sites": [["Ni", "4i", 0.1224, 0, 0.3235], ["Al", "4i", 0.3837, 0, 0.1812]], "relaxed_in": "r²SCAN", "starting_structure": "a calculated one from the Alexandria database"}, "values": {"mean_charges_e": {"Ni": -1.81, "Al": 1.81}, "mean_basin_volumes_Å3": {"Ni": 17.8, "Al": 6.1}}, "ground_state": {"method": "r²SCAN", "program": "our DFT code", "energy_above_hull_meV_per_atom": 86, "magnetic_order": "none"}, "notes_on_the_results": {"notes": ["The remaining notes are on the crystal's structure and ground state.", "The crystal lies 86 meV per atom above another structure of this formula, a measured one (COD 9008802) in space group Pm-3m."]}, "run_times": {"this_property": ["Our DFT code, r²SCAN single point with Bader charges (4 atoms, 4,800 k-points): 12 s on 16 vCPUs (AMD EPYC)."]}}